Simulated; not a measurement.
{"property": "adsorption energy", "adsorbate": "Ge(hmds)2", "adsorbate_name": "bis(bis(trimethylsilyl)amido)germanium", "adsorbate_formula": "C12H36GeN2Si4", "surface": "α-cristobalite SiO₂(101) with 4.9 single silanols per nm²", "series": ["Adsorption of compounds of Ge on α-cristobalite SiO₂(101) with 4.9 single silanols per nm², changing the ligands"], "definition": "The energy of the slab with one adsorbate, less those of the relaxed clean slab and the free adsorbate, so that a negative one means binding. It has no zero-point, thermal or spin–orbit term.", "method": "Plane-wave PAW DFT, with a dipole correction and Gaussian smearing of 0.01 eV, extrapolated to none. r²SCAN+rVV10 relaxed the slabs at a cutoff of 570 eV with the Γ point. rev-vdW-DF2, RPBE-D3, HSE06-D3 and ωB97M-V are self-consistent single points on those structures, at 510 eV (570 for ωB97M-V). D3 is the dftd3 library's, with zero damping for RPBE and Becke–Johnson damping for HSE06. The free adsorbate is in a box, at Γ, relaxed from a conformer that the learned potential OrbMol chose. The DFT code's cutoffs are the middle of a smooth edge, and its single points have its search for lower electronic states. The slab's runs have no spin, and that with the adsorbate was tested for a magnetic state.", "slab": "The slab was cut from the bulk crystal, with two sheets of tetrahedra. Its lowest layers are held at the bulk's places, and their cut bonds are capped with H. Its top was annealed with the learned potential PET-MAD-S 1.6, and r²SCAN+rVV10 then chose among several forms. Its cell has 64 O, 32 Si and 16 H, and one adsorbate on one side, which is 0.61 per nm².", "search": "The learned potential PET-MAD with D3 and another learned potential proposed poses from 240 starts and 48 further moves. DFT took a few steps in 10 trials, and went on to relax 4. The search was for the whole molecule, and didn't look for its reactions, whose products may lie much lower. Starts were put in contact, so a barrier may lie between the gas and a structure here.", "known_errors": "Against 14 measured energies of small molecules on hydroxylated silica, r²SCAN+rVV10 failed our check. It missed them by 0.51 eV on average (95% of their mean), mostly binding too strongly, and changes between like cases by 0.30 eV (326%). The other methods' errors in the energies were 83% in rev-vdW-DF2, 78% in RPBE-D3, 101% in HSE06-D3 and 93% in ωB97M-V. All but one of those cases set a powder against the best site of a small patch of glass, which has deep hollows and strained Si. They leave out additions across a Si–O bond, by a rule made after the first results. On quartz, the one crystal, r²SCAN+rVV10's error was 5%. None of those adsorbates had Ge or Si. In 76 adsorptions of molecules on silicon and, less often, its oxide and nitride, mostly weak ones, the mean differences from our values corrected to CCSD(T) were 8% (0.05 eV) for r²SCAN+rVV10, 10% for rev-vdW-DF2, 12% for ωB97M-V, 15% for RPBE-D3 and 17% for HSE06-D3. In 70 random cases, two searches that were at least as thorough as this one differed by over 0.05 eV in five (by up to 1.2 eV, or about 50%), and in a sixth only one of them found a minimum with the molecule whole. So a lower structure is missed in a few per cent or more. In 25 cases, 1.3 to 2 times the area moved the energy by 0.02 eV on average (1%), and 0.19 at most. In 27 cases on nine crystalline faces, a slab half as thick again moved it by 0.01 eV on average (1%) and 0.08 at most, but on rutile TiO₂(110) the thickness moved it by up to 0.3 eV (12%).", "adsorption_energy_eV": {"r²SCAN+rVV10": -0.93, "rev-vdW-DF2": -0.77, "RPBE-D3": -0.85, "HSE06-D3": -1.1, "ωB97M-V": -1.0}, "agreement": "The 5 functionals agree on the sign. They span 0.33 eV, or 35% of r²SCAN+rVV10's value.", "log10_of_the_desorption_rate_per_s": {"about": "Only an estimate, which takes the binding energy for the barrier. Its prefactor of 1e16 per second is assumed, and could be off by two or three powers of ten. Each 0.1 eV of error in the energy is about another, and r²SCAN+rVV10 mostly binds too strongly, so the true rate is probably higher, and may lie outside the range. A reaction may come first.", "150 °C": {"r²SCAN+rVV10": 5, "range_over_the_functionals": [3, 7]}, "300 °C": {"r²SCAN+rVV10": 8, "range_over_the_functionals": [6, 9]}}, "in_r²SCAN+rVV10": {"geometry": {"about": "A bond here is a distance within 0.4 Å of the sum of two covalent radii, or 0.3 Å with H.", "binding": "No atom of it is within bonding distance of the surface, and it has no ordinary hydrogen bond.", "pair_that_comes_nearest_to_a_bond_ang": {"adsorbate Ge to surface H": 2.63}, "height_of_its_lowest_C_over_the_outermost_O_ang": 0.97, "its_most_changed_bonds_free_and_adsorbed_ang": {"Ge–N": [[1.883, 1.871], [1.883, 1.871]], "Si–C": [[1.871, 1.883], [1.875, 1.867], [1.875, 1.871], [1.872, 1.869]]}, "largest_move_in_the_slab_but_for_H_ang": {"O": 0.34}, "shortest_distance_to_its_periodic_images_ang": 3.61}, "parts_of_the_energy_eV": {"straining_the_slab": 0.13, "straining_the_adsorbate": 0.05, "between_its_periodic_images_without_the_slab": -0.04, "joining_the_two_in_those_shapes": -1.07}, "rVV10's_term_within_the_whole_eV": -0.64, "bader_charges_e": {"net_on_the_adsorbate's_atoms": 0.08}, "dipole_of_the_free_adsorbate_debye": 0.3, "shift_of_the_vacuum_level_on_adsorption_eV": -0.33, "other_relaxed_structures": [{"binding": "No atom of it is within bonding distance of the surface. It accepts 1 hydrogen bond.", "energy_from_the_same_zero_eV": -0.9}], "structure": {"about": "In Å, from the slab's nearest atom, with z along the outward normal.", "cell_ang": [[12.857, 0.0, 0.0], [-2.052, 12.692, 0.0], [0.0, 0.0, 32.0]], "adsorbate": ["Ge -1.63 5.11 2.05", "C 0.35 2.90 5.41", "Si 0.33 3.08 3.54", "C 0.89 1.42 2.85", "C 1.63 4.31 3.00", "N -1.26 3.49 2.91", "Si -2.50 2.26 2.76", "C -4.15 3.09 2.45", "C -2.66 1.28 4.34", "C -2.16 1.04 1.37", "H -0.21 2.01 5.72", "H -0.08 3.76 5.93", "H 1.38 2.78 5.75", "H 1.90 1.22 3.22", "H 0.94 1.42 1.76", "H 0.26 0.59 3.17", "H 2.60 3.99 3.38", "H 1.70 4.33 1.90", "H 1.44 5.32 3.34", "H -4.40 3.80 3.24", "H -4.94 2.32 2.45", "H -4.21 3.60 1.48", "H -1.77 0.69 4.56", "H -3.49 0.59 4.25", "H -2.86 1.92 5.21", "H -1.50 0.23 1.72", "H -3.09 0.58 1.02", "H -1.69 1.52 0.51", "C 0.43 7.16 0.64", "Si -0.30 7.82 2.23", "C 1.11 8.61 3.18", "C -1.54 9.15 1.79", "N -0.98 6.48 3.14", "Si -1.29 6.64 4.85", "C 0.27 6.53 5.89", "C -2.07 8.31 5.21", "C -2.54 5.37 5.42", "H 1.03 7.94 0.19", "H 1.08 6.30 0.82", "H -0.33 6.87 -0.10", "H 0.80 9.12 4.09", "H 1.57 9.37 2.53", "H 1.88 7.89 3.44", "H -1.89 9.71 2.66", "H -2.42 8.72 1.29", "H -1.08 9.86 1.10", "H 0.92 5.71 5.59", "H 0.85 7.45 5.81", "H 0.02 6.39 6.94", "H -1.41 9.15 4.97", "H -3.00 8.44 4.66", "H -2.30 8.37 6.28", "H -3.50 5.50 4.90", "H -2.74 5.50 6.49", "H -2.22 4.34 5.26"], "nearest_atoms_of_the_slab": ["H 0.00 0.00 0.00", "H -2.31 3.67 -0.40", "H 0.58 2.77 -0.23", "O -3.18 3.42 -0.74", "O 2.31 9.85 -0.74", "H -3.01 6.28 0.13", "O -0.77 5.22 -2.14", "O -3.59 6.92 -0.31", "O 0.28 3.68 -0.34", "O 0.48 0.36 -0.75", "O -1.91 8.51 -1.71", "O 1.83 5.37 -1.73", "O 0.59 8.77 -2.46", "Si 2.13 9.13 -2.20", "O -2.44 1.35 -2.28", "H 3.21 9.89 -0.39", "O 2.96 7.75 -2.26", "Si 0.56 4.37 -1.78", "O -3.60 -1.00 -1.71", "Si -3.27 2.74 -2.21", "Si -3.20 7.54 -1.77", "O -0.82 10.90 -2.18", "Si -0.90 9.35 -2.65", "Si -2.59 -0.20 -2.69", "Si 2.86 6.19 -2.66", "O -2.98 6.38 -2.87", "H -5.85 6.58 -0.37"]}}, "orbital_levels_from_the_vacuum_eV": {"about": "A thin slab's edges differ from a thick crystal's, and may be those of either face. An empty level within 1.2 eV of the vacuum is left out.", "r²SCAN+rVV10": {"clean_slab_over_the_whole_zone": {"highest_filled": -8.31, "lowest_empty": -1.59}, "free_adsorbate": {"highest_filled": -5.29, "lowest_empty": -2.21}, "with_the_adsorbate_on_the_mesh": {"highest_filled": -5.47, "lowest_empty": -2.27, "shares_of_those_on_the_adsorbate": [0.93, 0.92]}}, "HSE06": {"clean_slab_over_the_whole_zone": {"highest_filled": -9.17, "lowest_empty": -1.4}, "free_adsorbate": {"highest_filled": -5.78, "lowest_empty": -1.89}, "with_the_adsorbate_on_the_mesh": {"highest_filled": -5.97, "lowest_empty": -1.92, "shares_of_those_on_the_adsorbate": [0.92, 0.92]}}}, "runs_below": "They are those on the slab with its adsorbate, and any that ran out of memory. The references' had like inputs, and are left out with their warnings. The first steps were stopped after six on purpose, which the DFT code can call a failure.", "run_times": ["run in the DFT code that needed more memory, 6 runs: 50 to 136 s each on 8 vCPUs (AMD EPYC).", "relaxations with a learned potential, and not DFT (167 atoms): 76 s on one shared H100.", "search for poses with the learned potential PET-MAD-S 1.6.0 and D3 (167 atoms): 2,594 s on 16 vCPUs (AMD EPYC).", "r²SCAN+rVV10 first steps from several poses in the DFT code, 3 runs (167 atoms): 234 to 582 s each on 8 vCPUs (AMD EPYC).", "r²SCAN+rVV10 relaxation, 4 runs (167 atoms): 174 to 581 s each on 8 vCPUs (AMD EPYC, Intel Xeon).", "r²SCAN+rVV10 single point, 3 runs (167 atoms): 68 to 165 s each on 16 vCPUs (AMD EPYC, Intel Xeon).", "rev-vdW-DF2 and RPBE single points (167 atoms): 76 s on 8 vCPUs (AMD EPYC).", "HSE06 single point (167 atoms): 13 s on one H200.", "ωB97M-V single point (167 atoms): 29 s on one H200."]}